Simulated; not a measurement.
{"series": "Permittivity and gap: anatase TiO₂ with n times 1 B for Ti and 1 interstitial H, in the lowest arrangement found, stress-free", "what_changes": "the share", "about": "These values are gathered from the members' own records, and the series may have further members that aren't given here. A pair of members is compared in the methods that have both. The methods disagree on it if two put it in opposite orders, each by more than any stated margin, and it's otherwise too close to tell if one is within that margin. Signs are counted likewise. A percentage is null where the mean size is within the margin. Agreement between methods doesn't show that they're right.", "quantities": [{"quantity": "1000 over the mean static permittivity", "methods_and_checks": [{"for": ["n = 0"], "about": "DFT in VASP at 0 K, in small ordered cells, from structures that the learned potential PET-MAD proposed. Each functional has its own relaxations. A ferroelectric cell's permittivity is that of one frozen domain. So a dopant or strain that makes it more polar can lower it here, and yet raise it at room temperature, by bringing the Curie point nearer. No such permittivity has a check against measurements. Of the checks against measurements that bear on such cells, r²SCAN+rVV10 passed 1 and missed 2, as the members' records say."}, {"for": ["n = 1 in 16 formula units, Ti₁₅BHO₃₂", "n = 1 in 8 formula units, Ti₇BHO₁₆"], "about": "DFT in VASP at 0 K, in small ordered cells, from structures that the learned potential PET-MAD proposed. Each functional has its own relaxations. A ferroelectric cell's permittivity is that of one frozen domain. So a dopant or strain that makes it more polar can lower it here, and yet raise it at room temperature, by bringing the Curie point nearer. No such permittivity has a check against measurements. Of the checks against measurements that bear on such cells, r²SCAN+rVV10 passed 1 and missed 3, as the members' records say. It missed the check of changes with doping and alloying. A doped cell is one arrangement in one shape of cell, either of which can decide the sign of a change."}], "members": [{"member": "n = 0", "r²SCAN+rVV10": 21.0, "PBEsol": 19.3, "LDA": 22.4}, {"member": "n = 1 in 16 formula units, Ti₁₅BHO₃₂", "note": "By formal charges, its ions' shifts give a polarisation in µC/cm² of 12.6 in r²SCAN+rVV10, 12.9 in PBEsol and 13.4 in the LDA.", "r²SCAN+rVV10": 23.2, "PBEsol": 21.4, "LDA": 25.0}, {"member": "n = 1 in 8 formula units, Ti₇BHO₁₆", "note": "By formal charges, its ions' shifts give a polarisation in µC/cm² of 25.9 in r²SCAN+rVV10, 26.1 in PBEsol and 26.6 in the LDA. Its own record lists a doubt.", "r²SCAN+rVV10": 25.3, "PBEsol": 23.2, "LDA": 28.1}], "agreement": {"margin": 0.4, "all methods": {"on_each_member's_sign": {"agree": 3, "disagree": 0}, "on_each_pair's_order": {"agree": 3, "disagree": 0}}, "PBEsol against r²SCAN+rVV10": {"on_each_member's_sign": {"agree": 3, "disagree": 0}, "on_each_pair's_order": {"agree": 3, "disagree": 0}, "mean_difference": -1.87, "mean_absolute_difference_as_percent_of_the_mean_size": 8.1, "mean_absolute_difference_in_changes_between_members_as_percent_of_their_mean_size": 9.3}, "LDA against r²SCAN+rVV10": {"on_each_member's_sign": {"agree": 3, "disagree": 0}, "on_each_pair's_order": {"agree": 3, "disagree": 0}, "mean_difference": 2.0, "mean_absolute_difference_as_percent_of_the_mean_size": 8.6, "mean_absolute_difference_in_changes_between_members_as_percent_of_their_mean_size": 32.6}}}, {"quantity": "the permittivity between fields of ±1 MV/cm along the most polarisable axis", "methods_and_checks": [{"for": ["n = 0"], "about": "DFT in VASP at 0 K, in small ordered cells, from structures that the learned potential PET-MAD proposed. Each functional has its own relaxations. Of the checks against measurements that bear on such cells, r²SCAN+rVV10 passed none and missed 1, as the members' records say."}, {"for": ["n = 1 in 16 formula units, Ti₁₅BHO₃₂", "n = 1 in 8 formula units, Ti₇BHO₁₆"], "about": "DFT in VASP at 0 K, in small ordered cells, from structures that the learned potential PET-MAD proposed. Each functional has its own relaxations. Of the checks against measurements that bear on such cells, r²SCAN+rVV10 passed none and missed 1, as the members' records say. A doped cell is one arrangement in one shape of cell, either of which can decide the sign of a change."}], "members": [{"member": "n = 0", "r²SCAN+rVV10": 57.3, "PBEsol": 62.6, "LDA": 53.1}, {"member": "n = 1 in 16 formula units, Ti₁₅BHO₃₂", "r²SCAN+rVV10": 53.0, "PBEsol": 57.7, "LDA": 48.7}, {"member": "n = 1 in 8 formula units, Ti₇BHO₁₆", "note": "Its own record lists a doubt.", "r²SCAN+rVV10": 50.0, "PBEsol": 54.6, "LDA": 44.2}], "agreement": {"margin": 1.6, "all methods": {"on_each_member's_sign": {"agree": 3, "disagree": 0}, "on_each_pair's_order": {"agree": 3, "disagree": 0}}, "PBEsol against r²SCAN+rVV10": {"on_each_member's_sign": {"agree": 3, "disagree": 0}, "on_each_pair's_order": {"agree": 3, "disagree": 0}, "mean_difference": 4.87, "mean_absolute_difference_as_percent_of_the_mean_size": 9.1, "mean_absolute_difference_in_changes_between_members_as_percent_of_their_mean_size": 9.6}, "LDA against r²SCAN+rVV10": {"on_each_member's_sign": {"agree": 3, "disagree": 0}, "on_each_pair's_order": {"agree": 3, "disagree": 0}, "mean_difference": -4.77, "mean_absolute_difference_as_percent_of_the_mean_size": 8.9, "mean_absolute_difference_in_changes_between_members_as_percent_of_their_mean_size": 21.9}}}, {"quantity": "the gap, in eV", "methods_and_checks": [{"for": ["n = 0"], "about": "DFT in VASP at 0 K, in small ordered cells, from structures that the learned potential PET-MAD proposed. Each functional has its own relaxations, but for the hybrids and any G₀W₀, which are on the r²SCAN+rVV10 structures. Of the checks against measurements that bear on such cells, HSE06 passed 1 and missed none, as the members' records say."}, {"for": ["n = 1 in 16 formula units, Ti₁₅BHO₃₂", "n = 1 in 8 formula units, Ti₇BHO₁₆"], "about": "DFT in VASP at 0 K, in small ordered cells, from structures that the learned potential PET-MAD proposed. Each functional has its own relaxations, but for the hybrids and any G₀W₀, which are on the r²SCAN+rVV10 structures. Of the checks against measurements that bear on such cells, HSE06 passed 1 and missed none, as the members' records say. A doped cell is one arrangement in one shape of cell, either of which can decide the sign of a change."}], "members": [{"member": "n = 0", "r²SCAN+rVV10": 2.55, "PBEsol": 2.14, "LDA": 2.11, "HSE06": 3.69, "dielectric-dependent hybrid": 3.5, "G₀W₀": 3.91}, {"member": "n = 1 in 16 formula units, Ti₁₅BHO₃₂", "r²SCAN+rVV10": 2.54, "PBEsol": 2.16, "LDA": 2.13, "HSE06": 3.68, "dielectric-dependent hybrid": 3.57}, {"member": "n = 1 in 8 formula units, Ti₇BHO₁₆", "note": "Its own record lists a doubt.", "r²SCAN+rVV10": 2.52, "PBEsol": 2.13, "LDA": 2.1, "HSE06": 3.63, "dielectric-dependent hybrid": 3.63}], "agreement": {"margin": 0.02, "all methods": {"on_each_member's_sign": {"agree": 3, "disagree": 0}, "on_each_pair's_order": {"agree": 0, "disagree": 2, "too_close_to_tell": 1}}, "PBEsol against r²SCAN+rVV10": {"on_each_member's_sign": {"agree": 3, "disagree": 0}, "on_each_pair's_order": {"agree": 0, "disagree": 0, "too_close_to_tell": 3}, "mean_difference": -0.393, "mean_absolute_difference_as_percent_of_the_mean_size": 15.5, "mean_absolute_difference_in_changes_between_members_as_percent_of_their_mean_size": null}, "LDA against r²SCAN+rVV10": {"on_each_member's_sign": {"agree": 3, "disagree": 0}, "on_each_pair's_order": {"agree": 0, "disagree": 0, "too_close_to_tell": 3}, "mean_difference": -0.423, "mean_absolute_difference_as_percent_of_the_mean_size": 16.7, "mean_absolute_difference_in_changes_between_members_as_percent_of_their_mean_size": null}, "HSE06 against r²SCAN+rVV10": {"on_each_member's_sign": {"agree": 3, "disagree": 0}, "on_each_pair's_order": {"agree": 1, "disagree": 0, "too_close_to_tell": 2}, "mean_difference": 1.13, "mean_absolute_difference_as_percent_of_the_mean_size": 44.5, "mean_absolute_difference_in_changes_between_members_as_percent_of_their_mean_size": null}, "dielectric-dependent hybrid against r²SCAN+rVV10": {"on_each_member's_sign": {"agree": 3, "disagree": 0}, "on_each_pair's_order": {"agree": 0, "disagree": 1, "too_close_to_tell": 2}, "mean_difference": 1.03, "mean_absolute_difference_as_percent_of_the_mean_size": 40.6, "mean_absolute_difference_in_changes_between_members_as_percent_of_their_mean_size": null}}}]}